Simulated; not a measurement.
{"formula": "Pd5Zn", "space_group": "R32", "property": "optical response and colour of a metal", "method": {"name": "r²SCAN", "program": "dft", "known_error": "In our tests on 21 metals, its reflectance near 633 nm missed the measured one by 4 percentage points in the median, but by 19 to 28 in copper, TiN and AuAl₂, and in an earlier test by 38 in VN."}, "notes": ["The spectrum is that of independent particles, without local fields or spin–orbit coupling. The free electrons' damping isn't calculated, but taken as 0.1 eV. The transitions between bands are smeared by 0.1 eV, and their lifetimes, which would smooth peaks and dips, are left out.", "A reflectance is a flat surface's at normal incidence, and the colour is that of its mirror reflection in daylight. They and ε are means over polarisations. The film is free-standing and has that mean ε, and the sunlight is AM1.5G. The sphere is far smaller than the wavelength, and a value for a range is a mean over photon energy.", "The lowest plasmon is taken as the first energy at which ε₁ rises through zero with an ε₂ under 2, or under 5 if that zero is sharp."], "structure": {"cell": {"a": 4.74, "c": 13.605}, "sites": [["Pd", "6c", 0, 0, 0.1667], ["Pd", "9d", 0.3353, 0, 0], ["Zn", "3b", 0, 0, 0.5]], "relaxed_in": "r²SCAN", "starting_structure": "a calculated one from the Alexandria database"}, "values": {"unscreened_plasma_energy_of_free_electrons_eV": 4.35, "least_unscreened_plasma_energy_over_polarisations_eV": 3.9, "polarisation_of_plasmon_and_onset": "across c", "lowest_plasmon_eV": null, "interband_onset_eV": null, "reflectance_percent": {"450 nm": 58, "550 nm": 61, "633 nm": 63, "650 nm": 63}, "permittivity_at_633_nm": {"ε1": -8.4, "ε2": 20}, "interband_ε2": {"0.5 eV": 88, "0.75 eV": 52, "1 eV": 36, "1.25 eV": 31, "1.5 eV": 27, "2 eV": 20, "3 eV": 12, "5 eV": 5.7}, "plasmonic_quality_−ε1/ε2_at_633_nm": 0.41, "colour_CIELAB": {"L*": 82, "a*": 1, "b*": 3, "C*": 3}, "sunlight_absorbed_by_an_opaque_piece_percent": 34, "daylight_through_a_10_nm_film_percent": 24, "width_of_hyperbolic_range_eV": 0.0, "absorption_of_a_small_sphere_in_water_um2_per_um3": {"400 to 700 nm": 17, "700 to 1350 nm": 4.5}, "mean_interband_ε2_from_800_to_2500_nm": 43}, "ground_state": {"method": "r²SCAN", "program": "dft", "energy_above_hull_meV_per_atom": 36, "magnetic_order": "none"}, "notes_on_the_results": {"notes": ["The free electrons' plasma energy is 4.35 eV (4.6 across c and 3.9 along c). The plasmon is given for light polarised across c, where the crystal conducts best. That polarisation's ε₁ first rises through zero at 7.46 eV, but with an ε₂ of 2.3 that is too damped to count as a plasmon. With such a loss a zero counts only if its width is under a fifth of its energy, and this one's width is 5.02 eV. That polarisation has no plasmon up to 24 eV.", "For light polarised across c, the ε₂ of the transitions between bands is already over 1 at 0.3 eV, the lowest energy that is looked at, so no onset is given.", "The absorption of a small sphere of it in water has no strong, clear peak between 0.5 and 5 eV, but rises to 89 μm² per μm³ by 5 eV. The sphere's plasmon needs ε₁ near −3.5 and a small ε₂.", "From 7.32 eV to 7.45 eV, ε₁ is negative for one polarisation and positive for another. But to count as hyperbolic it has to be larger in size than ε₂ in both, and no such range is 0.05 eV wide. Within that stretch it comes nearest at 7.40 eV, where ε is −0.05 + 2.4i across c and 0.05 + 2.5i along c.", "The remaining notes are on the crystal's structure and ground state.", "Another structure of this formula, one from OQMD in space group Cmmm, lies 32 meV per atom below the crystal."]}, "run_times": {"this_property": ["r²SCAN single point with independent-particle optics (6 atoms, 9×9×9 k-mesh, 106 bands, k·p interpolation between the k-points): 2.6 min on 4 vCPUs (Intel Xeon)."]}}